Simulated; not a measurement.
{"formula": "Y4Si2O7S3", "space_group": "I4_1/amd", "property": "refractive index and optical absorption", "method": {"name": "r²SCAN by independent particles, moved to HSE06's gap, without excitons, local fields, phonons or spin–orbit coupling", "program": "dft", "known_error": "In our tests on 54 crystals with direct gaps over 1.2 eV, it missed the refractive index measured below the gap by 3% on average, while Abbe numbers were about a quarter too high, and absorption near the edge was often only half the measured."}, "notes": ["The onsets share the error of HSE06's gap. In our tests on 150 semiconductors to which it gave 1 to 4 eV, HSE06 missed the measured gap by 0.3 eV on average, and was up to about 1 eV too narrow in ionic ones.", "The remaining notes are on the crystal's structure and ground state.", "The gap in r²SCAN is typically 20 to 30% too narrow, by our tests."], "structure": {"origin_choice": 2, "cell": {"a": 11.674, "c": 13.638}, "sites": [["Y", "16g", 0.1718, 0.4218, 0.875], ["Y", "16h", 0, 0.0136, 0.3409], ["Si", "16h", 0, 0.1249, 0.0961], ["O", "8e", 0, 0.25, 0.1482], ["O", "16h", 0, 0.0178, 0.1738], ["O", "32i", 0.1224, 0.1089, 0.0415], ["S", "4a", 0, 0.75, 0.125], ["S", "4b", 0, 0.25, 0.375], ["S", "16f", 0.3535, 0, 0]], "relaxed_in": "r²SCAN", "starting_structure": "a measured one from the Crystallography Open Database"}, "values": {"refractive_index_at_long_wavelengths": 2.16, "electronic_permittivity": 4.65, "refractive_index_at_589_nm": 2.23, "birefringence_at_long_wavelengths": 0.002, "birefringence_at_589_nm": 0.004, "abbe_number": 22, "onset_of_direct_absorption_at_1_per_μm_eV": 3.93, "onset_above_band_gap_eV": 0.4, "onset_of_direct_absorption_at_10_per_μm_eV": 4.34, "direct_absorption_at_589_nm_per_μm": 0, "efficiency_of_an_ideal_solar_cell_0.5_μm_thick_by_direct_absorption_percent": 0.1}, "ground_state": {"method": "r²SCAN", "program": "dft", "energy_above_hull_meV_per_atom": 0, "magnetic_order": "none"}, "notes_on_the_results": {"notes": ["Every transition is moved up by 0.56 eV, which makes the least direct gap 3.53 eV, as in HSE06. That is also its band gap.", "The transition across r²SCAN's least direct gap, at Γ, is forbidden or nearly so: its Kane energy 2|p|²/m is under 0.01 eV. The first transition at that point whose mean Kane energy is 1 eV or more lies 0.82 eV higher.", "Direct absorption that is under 1 per μm, but can still matter in a thick piece, begins at the least direct gap of 3.53 eV.", "Some polarisation reaches 1 per μm at 3.85 eV, and at 4.06 eV all of them do, a spread of 0.21 eV. By axis, it is first reached at 4.06 eV across c and 3.85 eV along c.", "Up to 11 eV, the mean ε₂, smoothed, has a peak of 6.2 at 6.3 eV."]}, "run_times": {"this_property": ["HSE06 single point with band energies (64 atoms, 16 k-points, bands at 3 k-points): 67 s on 32 vCPUs (AMD EPYC).", "r²SCAN single point with independent-particle optics, 2 runs (64 atoms, 16 k-points): 42 s (1 k-point for the optics, 181 empty bands) and 13 min (275 empty bands) on 16 vCPUs (AMD EPYC).", "Together these used 4.4 vCPU-hours."]}}